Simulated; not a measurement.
{"formula": "MgMoTeO6", "space_group": "P2_12_12", "property": "point defect", "of": {"defect": "Mo vacancy"}, "method": {"name": "HSE06 supercell at one k-point, with the atoms held where r²SCAN+rVV10 left them after a search in PBEsol, and corrected for its size", "program": "VASP 6.6.1, with our DFT code for the band gap and the permittivities, and pydefect 0.10.1 for the correction", "known_error": "This sort of defect wasn't checked systematically, but donors' levels deeper than 0.1 eV were 0.3 eV from measured ones on average, and anion vacancies' 0.5 eV."}, "notes": ["Charges from +2 to −6 were calculated, in a supercell of 72 atoms whose images lie 10.3 Å apart. There, at one mean-value k-point, away from Γ, VASP relaxed 66 defect structures with PBEsol, and then, with r²SCAN+rVV10, the best at each charge that the defect held. A relaxation stops, often at its first step in the second functional, once it is predicted to gain under 4 meV more in the first or 8 meV in the second, and that gain is counted. One that runs out of steps may have up to 50 meV left. The size correction (after Kumagai and Oba) uses a static permittivity of 6 to 21 by axis.", "Each charge's spin was chosen at a k-point that splits degenerate levels, and in PBEsol unless another came close there, so a higher one may be the true one. Only the nearest neighbours are listed, so longer bonds may be left out.", "The remaining notes are on the crystal's structure and ground state.", "In a wide-gap oxide of Ti, V, Nb, Ta, Mo or W, the gap in r²SCAN+rVV10 is typically 0 to 15% below the measured edge of absorption, by our tests."], "caution": "Some of these results are doubtful; see the notes after them.", "structure": {"cell": {"a": 5.02, "b": 5.255, "c": 8.816}, "sites": [["Mg", "2a", 0, 0, 0.0317], ["Mo", "2b", 0, 0.5, 0.6889], ["Te", "2b", 0, 0.5, 0.2465], ["O", "4c", 0.1492, 0.2831, 0.5721], ["O", "4c", 0.2233, 0.671, 0.1065], ["O", "4c", 0.2346, 0.1733, 0.2068]], "relaxed_in": "r²SCAN+rVV10", "starting_structure": "a measured one from the Crystallography Open Database"}, "values": {"host_band_gap_eV": 4.19, "stable_charges": [2, 1, 0, -2, -6], "transition_levels": [{"charges": "+2/+1", "above_valence_band_eV": 1.1, "below_conduction_band_eV": 3.09}, {"charges": "+1/0", "above_valence_band_eV": 1.12, "below_conduction_band_eV": 3.07}, {"charges": "0/-2", "above_valence_band_eV": 1.79, "below_conduction_band_eV": 2.4}, {"charges": "-2/-6", "above_valence_band_eV": null, "below_conduction_band_eV": null}]}, "ground_state": {"method": "r²SCAN+rVV10", "program": "our DFT code", "energy_above_hull_meV_per_atom": 11, "magnetic_order": "none"}, "notes_on_the_results": {"notes": ["VASP then ran HSE06 on ten of the defect's structures and on the perfect cell, with the atoms held. Those are the states that were stable in r²SCAN or might become so, and the hybrid hasn't tested any other charge. The valence-band top is the perfect cell's highest level, moved by r²SCAN's step from its k-point to the true top, and the gap of 4.2 eV is HSE06's by our DFT code. These values leave out spin–orbit coupling, which narrows the ground state's gap by 0.03 eV.", "A hybrid can put a charge's structures and spins in another order than r²SCAN+rVV10 does, and tends to favour bonds between anions. So any other one that r²SCAN+rVV10 had relaxed was to be repeated too, if by r²SCAN+rVV10's differences of energy it would come within 0.2 eV of being stable in HSE06, or within 0.8 eV where it has more such bonds than r²SCAN+rVV10's choice. None came so near.", "As the Fermi level rises through the gap, the defect's charge goes from +2 to +1, then 0, then −2, then −6. (+2/+1) lies 1.10 eV above the valence-band top and 3.09 eV below the conduction-band bottom. (+1/0) lies 1.12 eV above the valence-band top and 3.07 eV below the conduction-band bottom. (0/−2) lies 1.79 eV above the valence-band top and 2.40 eV below the conduction-band bottom. It takes more than one electron at once (negative U), and there the charge −1 lies 0.14 eV higher.", "At a charge of −6, one O atom nearby moves 1.0 Å away from the site, and then has 1 Mo at 1.73 Å, while one other O atom moves 1.0 Å away from the site. At a charge of −2, with two unpaired electrons and 98% of the atoms' spin on two O, one O atom nearby moves 1.2 Å towards the site, and then has 1 O at 1.23 Å. At a charge of 0, one O atom nearby moves 1.5 Å, into the empty site, and then has 2 O at 1.39 to 1.49 Å, while one other O atom moves 1.4 Å towards the site, and 4 atoms have between them formed 3 O–O bonds of 1.39 to 1.49 Å. At a charge of +1, with one unpaired electron and 97% of the atoms' spin on four O, one O atom nearby moves 1.6 Å, into the empty site, and then has 2 O at 1.31 to 1.58 Å, while one other O atom moves 1.6 Å, and 4 atoms have between them formed 3 O–O bonds of 1.31 to 1.58 Å. At a charge of +2, with two unpaired electrons and 94% of the atoms' spin on four O, one O atom nearby moves 1.5 Å, and then has 1 O at 1.23 Å, while one other O atom moves 1.5 Å, and 4 atoms have between them formed 2 O–O bonds of 1.24 Å.", "At a charge of −6, HSE06 leaves a force of 2.0 eV/Å, net of any in the perfect cell, on an atom, so that state might gain up to some tenths of an eV by relaxing.", "At a charge of +2 and −4 at least one starting structure didn't settle, or rearranged the whole cell, and is left out. At a charge of −4 or above, the vacancy's holes can bond the anions around it in many ways. So further starting structures brought those anions together, or moved one towards the empty site. The most promising new structures, if any, were also relaxed in r²SCAN+rVV10, and count where it finds them clearly lower. A still lower one isn't ruled out. At a charge of −6 the correction for the cell's size is 4.2 eV. It takes the charge as a point, and hasn't been tested here at so high a charge, so what rests on that state is less sure than usual.", "The charge +1 is stable by only 0.01 eV, which is within this method's error, so it may not be stable at all. In such a compound of Mo, HSE06's gap may be too wide as well as too narrow, and the levels' depths err with it.", "Separate calculations, on this crystal or similar ones, suggest that, at a charge of −3, −4, −5 or −6, the vacancy may have a lower structure than this search found, in which an atom of another element has left its own site for the empty one. So the values that this is estimated to change most aren't given, and others may be off by some tenths of an eV. The other values and notes are for the structures that were found, which may persist behind a barrier that wasn't calculated.", "At one or more charges, the potentials at the distant atoms, on which the correction for the supercell's size is aligned, disagree among themselves. So that correction is unusually uncertain there, and the values that it's likeliest to spoil aren't given."]}, "run_times": {"this_property": ["Our DFT code, r²SCAN single point, 2 runs (18 atoms): 19 s (48 k-points) and 27 s (150 k-points) on 4 vCPUs (AMD EPYC).", "Our DFT code, r²SCAN single point with band energies (18 atoms, 48 k-points, bands at 72 k-points): 12 s on 16 vCPUs (AMD EPYC).", "Our DFT code, r²SCAN single point with band energies, 3 runs (18 atoms): from 19 s (48 k-points, bands at 27 k-points) to 22 s (72 k-points, bands at 4 k-points) on 4 vCPUs (AMD EPYC), summing to 63 s.", "Our DFT code, HSE06 single point with band energies (18 atoms, 24 k-points, bands at 6 k-points): 81 s on 16 vCPUs (AMD EPYC).", "Our DFT code, r²SCAN DFPT Γ-point phonons, permittivity and Born charges with their ground state (18 atoms, 48 k-points, further k-points of its own for the field's response): 58 s on 16 vCPUs (AMD EPYC).", "pydefect, finite-size charge corrections, 84 runs: 2 to 4 s each on 4 vCPUs, summing to 3.9 min.", "Its runs, timed or not, include those on the perfect crystal, and the semilocal search for the defect's structures."]}}